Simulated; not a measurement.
{"formula": "ZnGaON", "space_group": "Pca2_1", "property": "point defect", "of": {"defect": "Zn vacancy"}, "method": {"name": "DD-RSH-CAM supercell at one k-point, with the atoms held where r²SCAN left them after a search in PBEsol, and corrected for its size", "program": "VASP 6.6.1, with our DFT code for the band gap and the permittivities, our DFT code for the step to the valence-band top, and pydefect 0.10.1 for the correction", "known_error": "This sort of defect wasn't checked systematically, but donors' levels deeper than 0.1 eV were 0.4 eV from measured ones on average, and anion vacancies' 0.2 eV. Any check of this hybrid's levels against measurement, here or in the notes, used r²SCAN's step from the supercell's highest filled level to the valence-band top. None was repeated with the hybrid's own step, which is used here. That step is calculated in our DFT code, and is taken to be the same in VASP."}, "notes": ["Charges from +4 to −2 were calculated, in a supercell of 64 atoms whose images lie 10.0 Å apart. There, at one mean-value k-point, away from Γ, VASP relaxed 39 defect structures with PBEsol, and then, with r²SCAN, the best at each charge that the defect held. A relaxation stops, often at its first step in the second functional, once it is predicted to gain under 4 meV more in the first or 8 meV in the second, and that gain is counted. One that runs out of steps may have up to 50 meV left. The size correction (after Kumagai and Oba) uses a static permittivity of 9.0 to 10.6 by axis.", "At a charge of 0 or above, the vacancy's holes can bond the anions around it in many ways. So further starting structures brought those anions together, or moved one towards the empty site. The most promising new structures, if any, were also relaxed in r²SCAN, and count where it finds them clearly lower. A still lower one isn't ruled out.", "Only the nearest neighbours are listed, so longer bonds may be left out.", "In our tests on nine oxides of Zn, Cd or main-group metals, DD-RSH-CAM's gap was always wider than the measured one, by 0.7 eV on average. So this gap may be too wide, and levels may lie nearer one edge or both than is given.", "The remaining notes are on the crystal's structure and ground state.", "The gap of an oxide of Zn, Cd, In or tetravalent Sn in r²SCAN is often half the real one."], "caution": "Some of these results are doubtful; see the notes after them.", "structure": {"cell": {"a": 5.561, "b": 6.41, "c": 5.206}, "sites": [["Zn", "4a", 0.0792, 0.1336, 0], ["Ga", "4a", 0.0876, 0.6168, 0.0008], ["O", "4a", 0.0735, 0.1325, 0.3904], ["N", "4a", 0.0905, 0.6184, 0.3694]], "relaxed_in": "r²SCAN", "starting_structure": "a calculated one from the Open Quantum Materials Database"}, "values": {"host_band_gap_eV": 3.42, "stable_charges": null, "transition_levels": [{"charges": "+4/+3", "above_valence_band_eV": null, "below_conduction_band_eV": null}, {"charges": "+3/+1", "above_valence_band_eV": null, "below_conduction_band_eV": null}, {"charges": "+1/-1", "above_valence_band_eV": null, "below_conduction_band_eV": null}, {"charges": "-1/-2", "above_valence_band_eV": 2.62, "below_conduction_band_eV": 0.81}]}, "ground_state": {"method": "r²SCAN", "program": "our DFT code", "energy_above_hull_meV_per_atom": 10, "magnetic_order": "none"}, "notes_on_the_results": {"notes": ["VASP then ran DD-RSH-CAM on eight of the defect's structures and on the perfect cell, with the atoms held. Those are the states that were stable in r²SCAN or might become so, and the hybrid hasn't tested any other charge. The valence-band top is the perfect cell's highest level, moved by DD-RSH-CAM's own step from its k-point to the true top, and the gap of 3.4 eV is DD-RSH-CAM's by our DFT code. The step from the perfect cell's highest filled level to the valence-band top is 0.28 eV, by two DD-RSH-CAM runs in our DFT code on r²SCAN's structures: the perfect supercell at its one k-point, and the crystal's own cell on a k-mesh. Having only one k-point shifts that level, usually downwards through the exact exchange, and counting the step from it cancels that error. DD-RSH-CAM's share of exact exchange falls from 100% at short range to 21% at long range, which is the inverse of the crystal's electronic permittivity, and is half way between at 0.3 Å.", "At a charge of +2 its lowest structure was run only without spin, between two states that have spin. So a lower state there may have been missed, and the level that skips it isn't settled.", "A hybrid can put a charge's structures and spins in another order than r²SCAN does, and tends to favour bonds between anions. So any other one that r²SCAN had relaxed was to be repeated too, if by r²SCAN's differences of energy it would come within 0.2 eV of being stable in DD-RSH-CAM, or within 0.8 eV where it has more such bonds than r²SCAN's choice. None came so near.", "The level (+1/−1) isn't settled: at a charge of 0, a further hole may well be held like the one before it, but this method can't show by how much. The charge of +1 may not be stable at all, since the state at a charge of 0 may lie lower. (−1/−2) lies 2.62 eV above the valence-band top and 0.81 eV below the conduction-band bottom.", "At a charge of −2, its nearest N (at first 1.97 Å away) moves about 0.1 Å outwards, and its 3 nearest O (at first 1.99 to 2.03 Å away) move about 0.2 Å outwards. At a charge of −1, with one unpaired electron and 81% of the atoms' spin on one N, its nearest N (at first 1.97 Å away) moves about 0.2 Å outwards, and its 3 nearest O (at first 1.99 to 2.03 Å away) move about 0.15 Å outwards. At a charge of +1, with one unpaired electron and 91% of the atoms' spin on one N and one O, one O atom nearby moves 1.2 Å, and then has 1 N at 1.38 Å. At a charge of +3, with one unpaired electron and 76% of the atoms' spin on one N, one N atom nearby moves 2.0 Å, into the empty site, and then has 2 O at 1.37 to 1.42 Å. At a charge of +4, one N atom nearby moves 2.1 Å, into the empty site, and then has 2 O at 1.30 Å.", "At a charge of +2, DD-RSH-CAM leaves a force of 4.2 eV/Å, net of any in the perfect cell, on an atom of a localised state that misses being stable by 0.33 eV, so that state might gain up to some tenths of an eV by relaxing. With self-interaction taken out, the study in r²SCAN traps a hole 1.93 eV from the valence-band top, at a charge of −1. Methods can differ by half an eV or more on such a carrier, even on one structure.", "The study in r²SCAN has these doubts, which the hybrid hasn't tested. With the Fermi level at the valence-band top, Ga on Zn's site and a distant vacancy of Ga together cost 3.9 eV less, so there this vacancy may turn into such a pair.", "Separate calculations, on this crystal or similar ones, suggest that, at a charge of +4, +3, +2 or +1, the vacancy may have a lower structure than this search found. So the values that this is estimated to change most aren't given, and others may be off by some tenths of an eV. The other values and notes are for the structures that were found, which may persist behind a barrier that wasn't calculated.", "The remaining notes are on the crystal's structure and ground state.", "The crystal lies 10 meV per atom above another structure of this formula, one from our own calculations in space group P3m1."]}, "run_times": {"this_property": ["Our DFT code, r²SCAN DFPT permittivity and Born charges with their ground state (16 atoms, 96 k-points, further k-points of its own for the field's response): 44 s on 16 vCPUs (AMD EPYC).", "Our DFT code, RPA@r²SCAN dielectric matrix at one q-point with its ground state (16 atoms, 2 k-points, 774 empty bands, 150 eV screening cutoff): 12 s on 16 vCPUs (AMD EPYC).", "Our DFT code, DD-RSH-CAM single point (16 atoms, 54 k-points): 60 s on 16 vCPUs (AMD EPYC).", "Our DFT code, r²SCAN single point (16 atoms, 48 k-points): 11 s on 4 vCPUs (AMD EPYC).", "Our DFT code, HSE06 single point (16 atoms, 54 k-points): 50 s on 16 vCPUs (AMD EPYC).", "Our DFT code, r²SCAN single point with band energies (16 atoms, 108 k-points, bands at 4 k-points): 19 s on 4 vCPUs (AMD EPYC).", "Our DFT code, r²SCAN DFPT Γ-point phonons, permittivity and Born charges with their ground state (16 atoms, 96 k-points, further k-points of its own for the field's response): 70 s on 16 vCPUs (AMD EPYC).", "pydefect, finite-size charge corrections, 46 runs: 2 to 4 s each on 4 vCPUs (AMD EPYC), summing to 1.9 min.", "Our DFT code, DD-RSH-CAM single point of the perfect supercell for the step to the valence-band top (64 atoms, 1 k-point): 1.8 min on 16 vCPUs (Intel Xeon).", "Our DFT code, DD-RSH-CAM single point with band edges for the step to the valence-band top (16 atoms, 100 k-points): 3.0 min on 16 vCPUs (Intel Xeon).", "Its runs, timed or not, include those on the perfect crystal, and the semilocal search for the defect's structures."]}}